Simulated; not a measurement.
{"subject": "Diffusion of one Co adatom on Cu(111) with Al in a quarter of its top layer", "series": ["Adatoms on Cu(111) with Al in a quarter of its top layer, in which the adatom changes", "Co adatoms on Cu(111), with a solute in a quarter of its top layer, in which the solute changes"], "substrate": "The cell has Al₄Cu₆₀ and one adatom, in 10.07 × 10.07 Å at 60°, and is 21.7 Å high. It was cut from the fcc crystal (a = 3.561 Å in r²SCAN+rVV10), with close-packed rows along x, and its lowest 32 atoms are held. The added element's arrangement is a chosen model, p(2×2), and wasn't compared with others, such as mixed, clustered or misfitted ones. The clean slab was relaxed in each semilocal method, also from one random shake, which found nothing lower by over 0.02 eV. No other reconstruction was tried, whatever the real face does.", "method": {"r²SCAN+rVV10": "Plane-wave PAW in the DFT code, with a cutoff of 510 eV (the middle of a smooth one), 3 × 3 k-points centred on Γ, Gaussian smearing of 0.15 eV extrapolated to zero, and a dipole correction. Spin is collinear, with a free moment. Each site and saddle is converged to 0.03 eV/Å on DFT's own forces, and each saddle's DFT curvature along its path is negative or nearly zero, unless a doubt says otherwise. Forces had an SCF tolerance of 1e-6 eV an atom, which is looser than the default. Each energy had the default, and the program's search for lower electronic states.", "PBEsol": "Converged in the same way at its own lattice constant (+0.1%), with a cutoff of 420 eV. Its points began at r²SCAN+rVV10's, and it had no search of its own for other sites or paths.", "RPBE": "Converged in the same way at its own lattice constant (+3.2%), with a cutoff of 420 eV. Its points began at r²SCAN+rVV10's, and it had no search of its own for other sites or paths.", "search": "The learned potential PET-OMat-S v1.0.0, corrected to this case's 17 r²SCAN+rVV10 points, proposed the structures. From 10 unlike places it found 2 sites and traced 1 path between sites, and 5 exchanges with one surface atom, of which DFT followed the lowest if it came within about 0.6 eV of the hops. Every energy here is DFT's, but which sites a saddle joins, and the stability of each point in other directions, rest on that corrected potential. An exchange that DFT didn't follow can still end far below the adatom's lowest site.", "left_out": "The energies have no zero-point or thermal part, and no spin–orbit coupling. The cell is neutral, and the surface has no defects but those named."}, "known_errors": ["No measurement on a strained, capped, alloyed or partly covered metal was compared. Against 87 measured barriers on flat faces, mostly of metals, r²SCAN+rVV10's median error is 26% (0.08 eV), more often too high than too low, which misses our mark of 20%. Between cases that share an adatom or a substrate and differ by over 0.1 eV, it has the right order in 169 of 186 pairs, with a mean error of 47% of the mean difference. The measurements have errors too, and those of different laboratories sometimes differ severalfold. On the 67 that all three have, the median errors are 25% in r²SCAN+rVV10, 26% in PBEsol and 19% in RPBE.", "Against 26 measured adsorption energies of metal atoms, nearly all on metals, r²SCAN+rVV10's median error is 26% (0.53 eV; always guessing the measured median gives 15%), and it binds too strongly in 21. That misses our mark of 10%.", "A harder search from other starts, begun on another potential, was made for 24 random cases of this sort. It changed none of 31 barriers by over 0.03 eV, and 2 more had a value in only one of the searches. Rearranged structures are only met by chance, and it met one over 0.1 eV below the usual search's lowest in 1 of those cases. In one its lowest site was 1.6 eV (20%) higher.", "In 15 random cases on flat metals, two more layers with a finer k-mesh and more vacuum changed barriers by a mean of 0.01 eV (2% of their mean size) and at most 0.03 eV, and adsorption energies by a mean of 0.04 eV (1% or less of their mean size) and at most 0.14 eV. In 1 case the larger cell gave no barrier. In one more the two cells' lowest sites were unlike structures, 2.8 eV apart.", "In 11 random cases on flat metals, a wider cell changed barriers by a mean of 0.01 eV (3% of their mean size) and at most 0.07 eV, and adsorption energies by a mean of 0.04 eV (1% of their mean size) and at most 0.11 eV. In one more the two cells' lowest sites were unlike structures, 1.1 eV apart."], "meanings": "An adsorption energy is from the clean slab and the free atom, and is negative where the atom binds. A barrier for hopping is the highest saddle on the lowest route that was found from the adatom's lowest site to a copy of it, less that site's energy. A structure counts as rearranged, and not as a site, if an atom of the slab has left its place, or if the adatom lies over 2 Å below where it would touch the slab from above (by covalent radii).", "energies_eV": {"barrier for hopping, in the easiest direction": {"r²SCAN+rVV10": 0.272, "PBEsol": 0.11, "RPBE": 0.073}, "adsorption energy": {"r²SCAN+rVV10": -3.231, "PBEsol": -3.506, "RPBE": -2.49}}, "agreement_between_methods": ["The barrier for hopping spans 0.199 eV among these 3 methods, or 131% of their mean size.", "The adsorption energy spans 1.016 eV among these 3 methods, or 33% of their mean size.", "They agree on the sign of each energy that more than one of them gives."], "rates_per_second": {"about": "At 25, 100, 250 and 400 °C, for crossing one copy of that saddle from the site that its barrier counts from, by transition-state theory with no tunnelling or recrossing. Every method takes r²SCAN+rVV10's prefactors, which treat the adatom alone, on a held slab, as a quantum harmonic oscillator. The prefactors haven't been checked against measurements, and an error of 0.1 eV in a barrier changes a rate 49-fold at 25 °C and 5.6-fold at 400 °C.", "hopping, in the easiest direction": {"prefactor": "2.5e12, 2.4e12, 2.4e12, 2.4e12 (from vibrations of 2.9, 2.9 and 6.1 THz at the site, and 3.6 and 5.9 THz across the saddle)", "note": "The barrier is under 3 kT from 25 °C in RPBE, and from 250 °C in PBEsol. The motion is then no longer by separate hops, and the rate is only a scale.", "r²SCAN+rVV10": "6.2e7, 5.2e8, 5.9e9, 2.2e10", "PBEsol": "3.4e10, 8.0e10, 2.1e11, 3.7e11", "RPBE": "1.4e11, 2.5e11, 4.8e11, 6.9e11", "fastest_over_slowest": "2.3e3, 4.9e2, 83, 31"}}, "routes_in_r²SCAN+rVV10": {"barrier for hopping, in the easiest direction": "Routes of this height span the whole plane. On the corrected potential one of them has 2 moves, of 2.9 and 2.9 Å, and advances by (2.5, -4.4) Å."}, "sites_and_saddles_in_r²SCAN+rVV10": {"lowest site": {"place": "an hcp hollow (above an atom of the second layer)", "nearest_neighbours_A": "3 Cu at 2.36", "height_over_the_clean_slab's_outermost_atom_A": 1.68, "most_displaced_atom_of_the_slab": "Cu, by 0.05 Å", "adatom's_Bader_charge_e": 0.21, "adatom's_Hirshfeld_moment_muB": 2.1, "cell's_moment_muB": 2.12, "change_in_the_work_function_eV": -0.53, "atoms_around_the_adatom_A": "Co 0.00 0.00 0.00; Cu 0.00 -1.50 -1.82; Cu -1.30 0.75 -1.82; Cu 1.30 0.75 -1.82; Al -2.50 -1.45 -1.64; Al 2.51 -1.45 -1.64; Al 0.00 2.90 -1.64; Cu 0.00 0.00 -3.88"}, "saddle of the hop": {"energy_over_the_lowest_site_eV": 0.272, "place": "0.2 Å from a bridge", "nearest_neighbours_A": "1 Cu at 2.28, 1 Al at 2.39, 1 Cu at 2.72", "height_over_the_clean_slab's_outermost_atom_A": 1.72, "most_displaced_atom_of_the_slab": "Cu, by 0.16 Å", "adatom's_Bader_charge_e": -0.12, "adatom's_Hirshfeld_moment_muB": 2.1, "cell's_moment_muB": 2.1, "change_in_the_work_function_eV": -0.53, "adatom's_rough_share_of_the_motion_along_the_path": 0.97, "atoms_around_the_adatom_A": "Co 0.00 0.00 0.00; Cu 0.53 1.00 -1.97; Al -0.82 -1.34 -1.80; Cu 1.69 -1.23 -1.73; Cu -1.99 0.89 -1.73; Cu 3.01 0.91 -1.83; Cu -0.78 3.11 -1.83; Al 1.74 3.11 -1.71; Cu 0.48 -3.48 -1.86; Cu -0.78 0.18 -3.92; Cu -3.32 -1.28 -1.85"}, "other site 1": {"energy_over_the_lowest_site_eV": 0.031, "place": "an fcc hollow (above no atom of the second layer)", "nearest_neighbours_A": "3 Cu at 2.36", "height_over_the_clean_slab's_outermost_atom_A": 1.68, "most_displaced_atom_of_the_slab": "Al, by 0.06 Å", "adatom's_Bader_charge_e": 0.21, "adatom's_Hirshfeld_moment_muB": 2.11, "cell's_moment_muB": 2.16, "change_in_the_work_function_eV": -0.5, "atoms_around_the_adatom_A": "Co 0.00 0.00 0.00; Cu 1.30 -0.75 -1.82; Cu -0.01 1.50 -1.82; Cu -1.30 -0.75 -1.82; Al 2.50 1.45 -1.62; Al 0.00 -2.89 -1.62; Al -2.51 1.45 -1.62; Cu 1.25 0.73 -3.87; Cu 0.00 -1.45 -3.87; Cu -1.26 0.73 -3.87"}}, "clean_surface": {"work_function_eV": {"r²SCAN+rVV10": 4.86, "PBEsol": 4.82, "RPBE": 4.56}, "top_layer's_d_band_centre_from_the_Fermi_level_eV": {"r²SCAN+rVV10": {"Cu": -2.85}}}, "free_atom": {"moment_muB": {"r²SCAN+rVV10": 3.0, "PBEsol": 3.0, "RPBE": 3.0}}, "run_times": ["r²SCAN+rVV10 relaxation of a bulk metal in the DFT code (1 atoms): 8 s on 8 vCPUs (AMD EPYC).", "r²SCAN+rVV10 relaxation of a clean slab (64 atoms): 262 s on 16 vCPUs (AMD EPYC).", "search for sites and paths on the learned potential PET-OMat-S v1.0.0 (65 atoms): 159 s on 8 vCPUs (Intel Xeon).", "r²SCAN+rVV10 single points that steer the search in the DFT code, 6 runs (65 atoms): 332 to 661 s each on 16 vCPUs (AMD EPYC, Intel Xeon, Intel Xeon 6975P-C).", "search for sites and paths on the learned potential PET-OMat-S v1.0.0, corrected to the DFT points so far, 3 runs (65 atoms): 81 to 257 s each on 8 vCPUs (AMD EPYC, Intel Xeon).", "r²SCAN+rVV10 points that settle a minimum, and its search for lower states, in the DFT code, 2 runs (65 atoms): 662 to 854 s each on 16 vCPUs (Intel Xeon, Intel Xeon 6975P-C).", "r²SCAN+rVV10 points that settle a saddle, and its search for lower states, in the DFT code (65 atoms): 1,702 s on 16 vCPUs (Intel Xeon 6975P-C).", "r²SCAN+rVV10 single point of a clean slab, with the search for lower states, in the DFT code (64 atoms): 511 s on 16 vCPUs (Intel Xeon).", "r²SCAN+rVV10 states of a free atom in the DFT code (1 atoms): 152 s on 8 vCPUs (AMD EPYC).", "r²SCAN+rVV10 single points for the adatom's vibrations in the DFT code, 2 runs (65 atoms): 1,220 to 4,905 s each on 16 vCPUs (AMD EPYC 9755, Intel Xeon).", "PBEsol relaxation of a bulk metal in the DFT code (1 atoms): 7 s on 8 vCPUs (AMD EPYC).", "PBEsol relaxation of a clean slab, 2 runs (64 atoms): 14 to 138 s each on 16 vCPUs (AMD EPYC).", "PBEsol single point of a clean slab, with the search for lower states, in the DFT code (64 atoms): 131 s on 16 vCPUs (AMD EPYC).", "PBEsol states of a free atom in the DFT code (1 atoms): 26 s on 8 vCPUs (AMD EPYC).", "PBEsol points that settle a minimum, and its search for lower states, in the DFT code, 2 runs (65 atoms): 271 to 280 s each on 16 vCPUs (AMD EPYC 9755, Intel Xeon).", "PBEsol points that settle a saddle, and its search for lower states, in the DFT code (65 atoms): 271 s on 16 vCPUs (AMD EPYC).", "RPBE relaxation of a bulk metal in the DFT code (1 atoms): 6 s on 8 vCPUs (AMD EPYC).", "RPBE relaxation of a clean slab, 2 runs (64 atoms): 16 to 191 s each on 16 vCPUs (AMD EPYC).", "RPBE single point of a clean slab, with the search for lower states, in the DFT code (64 atoms): 143 s on 16 vCPUs (AMD EPYC).", "RPBE states of a free atom in the DFT code (1 atoms): 30 s on 8 vCPUs (AMD EPYC).", "RPBE points that settle a minimum, and its search for lower states, in the DFT code, 2 runs (65 atoms): 201 to 395 s each on 16 vCPUs (AMD EPYC, AMD EPYC 9755).", "RPBE points that settle a saddle, and its search for lower states, in the DFT code (65 atoms): 1,368 s on 16 vCPUs (AMD EPYC)."]}